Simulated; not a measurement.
{"material": "amorphous Sn₅₈Zn₂₃In₁₉ oxide", "nominal_atomic_percent": {"In": 7.1, "O": 62.62, "Sn": 21.68, "Zn": 8.6}, "how_its_cells_were_made": "The learned potential PET-MAD-S 1.6 cooled 6 melts of about 100 atoms (starting temperature 3500 to 3800 K) at 76 to 690 K/ps, with its pressure corrected to DFT's, to 45% of their starting temperature, and then to 300 K in a few ps. VASP, in r²SCAN+rVV10 without spin, then relaxed each glass's atoms and volume at 0 K. Springs kept the hot anions from pairing. So fast a quench leaves more disorder than a real glass has, and the composition may really crystallise or unmix.", "cells": 6, "density": {"method": "The volume that VASP's r²SCAN+rVV10 gave after the learned potential's quench.", "known_error": "It was 4% from the measured density (root mean square) in 45 oxide glasses and dense films.", "g_per_cm3": 6.44}, "thermal_conductivity": {"method": "Calculated by the harmonic theory of Allen and Feldman, in r²SCAN+rVV10 without spin, by our plane-wave PAW DFT code. That relaxed each cell's atoms again at its volume, to 0.003 eV/Å, and found its force constants by perturbation theory, at 500 eV and Γ. They were interpolated to 4×4×4 wavevectors, with the long-ranged forces of the Born charges. A mode's diffusivity sums its couplings to the others by the heat flux, and we gave that sum's delta function a Gaussian's standard deviation of 1 to 1.1 meV, which is four spacings of the lower half of the modes. The modes have Bose–Einstein statistics, and the structure is frozen at every temperature. Anharmonicity, the long free paths of sound waves, any electrons' heat and a film's interfaces are left out.", "known_error": "It usually reads low, and it failed its check on films. For about 55 bulk oxide glasses at room temperature, it gave a median 0.8 of the measured value, and 0.65 to 1.1 for eight in ten. About a quarter of those were measured as diffusivities, which we multiplied by our own heat capacities. For 19 oxide and nitride films the median was 0.8 too, but that range was 0.5 to 1.6, and it predicted the changes between one laboratory's films no better than assuming none. In–Zn and In–Ga–Zn oxides read 0.45 to 0.75, and no oxide of Hf or Zr could be checked. Other temperatures are nearly unchecked, and the cold values can be much lower still, as Si₃N₄'s was at 100 K.", "numerical_tests": "In tests on three to fourteen oxide cells each, other k-points, a higher cutoff or HSE06 moved the value at 300 K by under 2%. Twice the atoms moved Al₂O₃'s by 2%, and SiO₂'s by −1 ± 8%. VASP's force constants, with our own sum, agreed within 3% in two cells.", "at_300_k_w_per_m_k": 0.789, "its_standard_error_over_the_cells": 0.01, "by_cell_at_300_k_w_per_m_k": {"1": 0.768, "2": 0.832, "3": 0.826, "4": 0.805, "5": 0.746, "6": 0.758}, "thermal_diffusivity_at_300_k_mm2_per_s": 0.316, "by_temperature_w_per_m_k": {"100 K": 0.437, "150 K": 0.577, "200 K": 0.674, "250 K": 0.742, "300 K": 0.789, "400 K": 0.847, "500 K": 0.878, "600 K": 0.897}}, "minimum_thermal_conductivity": {"method": "Cahill and Pohl's formula, for comparison, with the speeds of sound from Voigt's averages of VASP's r²SCAN+rVV10 elastic constants. For those a learned potential proposed how the ions follow a strain.", "known_error": "For about 75 oxides and nitrides, the value at 300 K was a median 1.0 times the measured one, and 0.7 to 1.6 for eight in ten. Such cells' Young's moduli average about a fifth under the measured ones, so the speeds are probably a tenth low.", "longitudinal_and_transverse_speeds_km_per_s": [5.24, 2.64], "at_300_k_w_per_m_k": 0.95, "at_high_temperature_w_per_m_k": 1.1}, "thermodynamics": {"method": "Our harmonic sums over the same r²SCAN+rVV10 modes of our DFT code, at constant volume.", "known_error": "They weren't checked against measurements. They leave out anharmonicity, expansion, the glass transition and the configurational entropy.", "heat_capacity_j_per_g_k": {"100 K": 0.169, "150 K": 0.248, "200 K": 0.309, "250 K": 0.355, "300 K": 0.388, "400 K": 0.43, "500 K": 0.453, "600 K": 0.467}, "vibrational_entropy_at_300_k_j_per_k_and_mole_of_atoms": 20.9, "zero_point_energy_mev_per_atom": 65.3}, "vibrations": {"method": "Our sums over the same harmonic r²SCAN+rVV10 modes and Allen–Feldman diffusivities of our DFT code, with the cells pooled. A participation ratio is 1 where all atoms share a mode's energy equally.", "known_error": "They weren't checked against measurements. In four cells of various glasses, VASP's wavenumbers agreed within about 5 cm⁻¹ (root mean square). So small a cell describes the lowest band poorly, and overstates a localised mode's participation ratio.", "columns": ["per cent of the modes", "their mean diffusivity in mm²/s", "per cent of the conductivity at 300 K", "their mean participation ratio at Γ", "per cent of the infrared intensity at Γ, by the Born charges of every cell"], "by_wavenumber_per_cm": {"0 to 50": [1.7, 0.867, 5.9, 0.16, 0.2], "50 to 100": [8.3, 0.486, 16.3, 0.27, 1.2], "100 to 150": [11.4, 0.414, 18.8, 0.32, 1.9], "150 to 200": [9.8, 0.382, 14.5, 0.37, 4.4], "200 to 250": [9.2, 0.314, 10.8, 0.38, 5.7], "250 to 300": [7.7, 0.226, 6.2, 0.37, 7.1], "300 to 350": [6.4, 0.199, 4.3, 0.3, 9.8], "350 to 400": [5.3, 0.2, 3.4, 0.25, 9.4], "400 to 450": [6.2, 0.227, 4.1, 0.25, 13.9], "450 to 500": [6.6, 0.258, 4.6, 0.26, 14.3], "500 to 550": [6.3, 0.247, 3.8, 0.26, 11.0], "550 to 600": [5.6, 0.234, 3.0, 0.23, 7.2], "600 to 650": [5.1, 0.211, 2.2, 0.2, 5.5], "650 to 700": [4.7, 0.153, 1.3, 0.16, 3.8], "700 to 750": [3.8, 0.109, 0.7, 0.1, 3.1], "750 to 800": [1.7, 0.045, 0.1, 0.05, 1.1], "800 to 850": [0.6, 0.023, 0.0, 0.03, 0.5]}}, "dielectric_response": {"method": "Perturbation theory in r²SCAN+rVV10 by our DFT code, on a shifted 2×2×2 mesh, with the ions' part from the harmonic modes at Γ. One soft mode can dominate that part in a cell, so these are medians over every cell.", "known_error": "These weren't themselves checked against measurements. In 356 oxide cells both constants were a median 2% above those of a method in VASP, whose static constant erred by about 25% against measured oxides. That one was 1.6 to 1.8 times too high for five of nine films with much La or Zr, and only 0.4 to 0.6 of the four highest measured constants, those of Nb₂O₅, SrTa₂O₆, LaLuO₃ and a bismuth borate.", "electronic_dielectric_constant": 4.27, "static_dielectric_constant": 14.7, "mean_born_charges_e": {"In": 3.37, "O": -2.07, "Sn": 4.01, "Zn": 2.23}}, "notes_on_the_results": {"remarks": ["2 of the 6 melts showed Bragg peaks at first, and ended amorphous only when cooled again, faster."]}, "run_times": ["r²SCAN+rVV10 relaxation, perturbation theory with a field and Allen–Feldman sums in our DFT code, 6 runs (99 to 104 atoms): 634 to 747 s each on 16 vCPUs (AMD EPYC)."]}